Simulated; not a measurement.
{"formula": "Cu2Al2TeS3", "space_group": "C2", "property": "elastic stiffness", "method": {"name": "r²SCAN, from the stresses under strains of about 1% with the atoms relaxed, at 0 K", "program": "dft", "known_error": "In our tests of r²SCAN on semiconductors and insulators without moments, the bulk modulus was typically 6% from the measured one (167 crystals), and the shear modulus 4%, mostly too high (57)."}, "notes": ["The constants are the independent ones, in Voigt's notation, with x along a and y in the plane of a and b.", "The first three moduli are a polycrystal's, as Hill's means of Reuss's and Voigt's bounds, and they give the sound speeds and the Debye temperature. The hydrostatic bulk modulus is a single crystal's, in the limit of zero pressure. The minimum conductivity is Cahill's estimate of what vibrations alone would carry in the same solid fully disordered, at high temperature, and isn't the crystal's.", "An elastically stable crystal can still have unstable vibrations.", "The values leave out spin–orbit coupling.", "The remaining notes are on the crystal's structure and ground state.", "r²SCAN puts Cu's and Ag's filled d levels too high, so such a compound's gap is typically 0.6 to 1.1 eV too narrow, and can close."], "values": {"bulk_modulus_GPa": 76.8, "shear_modulus_GPa": 34.5, "young_modulus_GPa": 90.1, "poisson_ratio": 0.3, "elastically_stable": true, "elastic_constants_GPa": {"C11": 127, "C12": 63.8, "C13": 46.5, "C22": 107, "C23": 60.0, "C33": 118, "C44": 46.2, "C55": 31.3, "C66": 47.4, "C15": -12.9, "C25": 1.6, "C35": 14.1, "C46": 0.4}, "density_g_per_cm3": 4.13, "hydrostatic_bulk_modulus_GPa": 76.6, "bulk_modulus_bounds_GPa": [76.6, 76.9], "shear_modulus_bounds_GPa": [32.0, 37.1], "universal_anisotropy_index": 0.79, "bulk_over_shear_modulus": 2.22, "young_moduli_along_x_y_z_GPa": [78.9, 61.3, 75.6], "linear_compressibilities_along_x_y_z_per_TPa": [3.84, 4.38, 4.83], "longitudinal_sound_speed_km_per_s": 5.45, "transverse_sound_speed_km_per_s": 2.89, "mean_sound_speed_km_per_s": 3.23, "debye_temperature_K": 352, "minimum_lattice_thermal_conductivity_W_per_m_K": 0.84}, "structure": {"cell": {"a": 12.073, "b": 5.477, "c": 5.485, "beta": 116.09}, "sites": [["Cu", "4c", 0.1373, 0, 0.8612], ["Al", "4c", 0.1321, 0.5441, 0.4006], ["Te", "2a", 0, 0.2658, 0], ["S", "2b", 0, 0.7727, 0.5], ["S", "4c", 0.25, 0.2785, 0.7402]], "relaxed_in": "r²SCAN", "starting_structure": "a calculated one from the Open Quantum Materials Database"}, "ground_state": {"method": "r²SCAN", "program": "dft", "energy_above_hull_meV_per_atom": 46, "magnetic_order": "none"}, "run_times": {"this_property": ["r²SCAN relaxation in a fixed cell for the elastic constants, 9 runs (8 atoms, 128 k-points): from 9 s (4 steps) to 17 s (5 steps) on 16 vCPUs (AMD EPYC), summing to 2.0 min."]}}